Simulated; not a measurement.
{"formula": "Ba4CoNbO8", "space_group": "Cmmm", "property": "band gap", "method": {"name": "HSE06, without phonons or spin–orbit coupling", "program": "dft", "known_error": "In our tests on 44 magnetic insulators of 3d metals, HSE06 missed the measured gap, mostly an edge of absorption, by 0.7 eV on average, and was usually too wide."}, "notes": ["Whether the gap is direct is judged in the zone of the magnetic cell, which is twice as large as the crystal's primitive cell and folds its bands.", "Excitations within a partly filled d shell can absorb light far below this gap.", "The remaining notes are on the crystal's structure and ground state.", "r²SCAN+U can choose the wrong magnetic order, or give one to a crystal that really has none."], "values": {"band_gap_eV": 3.02, "gap_type": "indirect", "least_direct_gap_eV": 3.15, "sizes_of_the_largest_moments_within_atomic_spheres_μB": {"Co": 3.03, "O": 0.22}}, "structure": {"cell": {"a": 5.811, "b": 13.151, "c": 5.798}, "sites": [["Ba", "4i", 0, 0.3558, 0], ["Ba", "4j", 0, 0.1421, 0.5], ["Co", "2a", 0, 0, 0], ["Nb", "2c", 0.5, 0, 0.5], ["O", "4i", 0, 0.1466, 0], ["O", "4j", 0, 0.346, 0.5], ["O", "8o", 0.2589, 0, 0.2577]], "relaxed_in": "r²SCAN+U (U = 2.3 eV on Co)", "starting_structure": "a calculated one, made by putting other elements into a structure from the Materials Project or the Crystallography Open Database and relaxing it with the learned potential PET-OMat"}, "ground_state": {"method": "r²SCAN+U", "program": "dft", "energy_above_hull_meV_per_atom": 0, "band_gap_eV": 1.77, "magnetic_order": "antiferromagnetic", "kind_of_order_is_decided_in_this_method": false}, "run_times": {"this_property": ["HSE06 single point with band energies (28 atoms, 24 k-points, bands at 8 k-points, spin-polarised): 68 s on 16 vCPUs (AMD EPYC)."]}}